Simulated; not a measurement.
{"formula": "NaMoH2F8", "space_group": "Cccm", "property": "effective masses", "method": {"name": "r²SCAN+U without spin–orbit coupling or phonons, as the bare bands' conductivity masses, averaged over each edge's carriers at 300 K", "program": "The DFT code and BoltzTraP2 26.3.1"}, "notes": ["A carrier's mass is the harmonic mean over directions.", "The distance to the next band is the least at one k-point, among the states within 0.1 eV of the edge.", "The moments are held in their order, which a real crystal may have lost at 300 K. Another order, even of nearly the same energy, can halve or double a heavy mass.", "Values are capped at 50 mₑ. A heavier mass is only rough, and the interpolation's noise can make it far too light.", "These masses can depend strongly on the U, and with the same U two codes differed by a quarter in one of our tests. Real carriers in such a crystal may hop as small polarons, which are left out.", "Coordinates of k are in the reciprocal axes of the conventional cell.", "The remaining notes are on the crystal's structure and ground state.", "The gap in r²SCAN+U may be too narrow, but a U on Mo or W can also open a gap in a crystal that is really a metal.", "r²SCAN+U can choose the wrong magnetic order, or give one to a crystal that really has none.", "A U can give moments to a compound with one d electron that really has none, as it does the metal SrVO₃, and VO₂, whose ions really pair."], "caution": "Some of these results are doubtful; see the notes after them.", "structure": {"cell": {"a": 6.306, "b": 12.467, "c": 7.968}, "sites": [["Na", "4a", 0, 0, 0.25], ["Mo", "4e", 0.25, 0.25, 0], ["H", "8l", 0.2157, 0.6189, 0], ["F", "8l", 0.045, 0.7117, 0], ["F", "8l", 0.1872, 0.9397, 0], ["F", "16m", 0.2064, 0.1487, 0.1704]], "relaxed_in": "r²SCAN+U (U = 2.7 eV on Mo)", "starting_structure": "a calculated one from the Open Quantum Materials Database"}, "values": {"electron_mass_mₑ": "over 50", "electron_masses_by_direction_mₑ": {"along a": 42, "along c": "over 50", "along b": "over 50"}, "electron_density_of_states_mass_mₑ": 26, "effective_density_of_conduction_states_at_300_K_per_cm3": 3.3e+21, "conduction_bottom_at": "zone-boundary point k = (0.5, 0.5, 0.5)", "distance_to_the_next_conduction_band_of_its_spin_eV": 0.07, "hole_mass_mₑ": "over 50", "hole_masses_by_direction_mₑ": {"along a": 36, "along b": "over 50", "along c": "over 50"}, "hole_density_of_states_mass_mₑ": 23, "effective_density_of_valence_states_at_300_K_per_cm3": 2.8e+21, "valence_top_at": "zone-boundary point k = (0.5, 0.5, 0)", "distance_to_the_next_valence_band_of_its_spin_eV": 2.91}, "ground_state": {"method": "r²SCAN+U", "program": "dft", "energy_above_hull_meV_per_atom": 0, "magnetic_order": "antiferromagnetic", "kind_of_order_is_decided_in_this_method": false}, "notes_on_the_results": {"notes": ["The conduction band comes within 0.02 eV of its bottom at the zone-boundary point k = (0.5, 0.5, 0.5) too.", "Electrons, whose edge lies at the zone-boundary point k = (0.5, 0.5, 0.5): 41.5 mₑ along a, 470 along c and 1200 along b, with a harmonic mean of 110. Their band comes within 0.02 eV of that edge at the zone-boundary point k = (0.5, 0.5, 0.5), where the gap counts as direct. Their density-of-states mass, with all bands and valleys, is 26.0 mₑ. At the edge's own wavevector, the next band of its spin lies 0.11 eV higher. Among the states within 0.1 eV of the edge, that vertical distance falls to about 0.07 eV.", "The valence band comes within 0.02 eV of its top at the zone-boundary point k = (0.5, 0.5, 0.5) too.", "Holes, whose edge lies at the zone-boundary point k = (0.5, 0.5, 0): 35.7 mₑ along a, 300 along b and 11000 along c, with a harmonic mean of 96. Their band comes within 0.02 eV of that edge at the zone-boundary point k = (0.5, 0.5, 0.5), where the gap counts as direct. Their density-of-states mass, with all bands and valleys, is 23.2 mₑ. At the edge's own wavevector, the next band of its spin lies 2.95 eV lower. Among the states within 0.1 eV of the edge, that vertical distance falls to about 2.91 eV.", "The remaining notes are on the crystal's structure and ground state.", "The magnetic order is undecided, since the lowest states are too close to rank with confidence.", "The gap depends on the order: in r²SCAN+U and on the same k-points, another state, with a net moment of 1.0 μB per formula unit, has a gap that is 0.08 eV narrower."], "on_the_method": {"known_error": "We have no test on magnets or on bands as narrow as its electrons' and holes', whose masses depend strongly on the functional and the U, and whose real carriers often hop as small polarons."}}, "run_times": {"this_property": ["r²SCAN+U single point with band energies, 5 runs (24 atoms, 144 k-points, spin-polarised): from 11 s (bands at 32 k-points) to 79 s (bands at 320 k-points) on 16 vCPUs, summing to 3.5 min.", "BoltzTraP2, band interpolation and Boltzmann transport (24 atoms, 6 bands, 53 irreducible k-points): 4 s on 4 vCPUs (AMD EPYC).", "Together these used 55 vCPU-minutes."]}}